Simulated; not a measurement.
{"subject": "Segregation of Si in place of Ti to the Σ3 (112)[1-10] symmetric tilt boundary of TiN (rock salt)", "series": ["Guests in place of Ti at the Σ3 (112)[1-10] symmetric tilt boundary of TiN (rock salt), in which the guest changes", "Si in place of Ti at the grain boundaries of TiN (rock salt), in which the boundary changes"], "method": "Plane-wave PAW r²SCAN, at a cutoff of 510 eV, with no spin–orbit coupling, zero-point energy or entropy. The periodic cell has 240 sites and one guest for every 0.88 nm² of the boundary, 9.5 Å from its images. Its size is fixed, and its second boundary, whose atoms are held, is 13.4 Å away. The learned potential PET-MAD proposed forms at the boundary from 34 starts. r²SCAN relaxed 4 of those forms, mostly the likeliest to be lowest. The perfect crystal, in a cell of 128 sites, was searched likewise. Throughout, the perfect crystal included, the guest replaces one Ti atom. It may prefer another sort of site, which isn't compared here. A guest beside a vacancy wasn't tried, and a large one may lie lower there. Relaxations ran to 0.015 eV/Å, looser than the program's default, on 4 k-points with a Gaussian smearing of 0.25 eV. Each energy is a single point on 24 k-points, at a smearing of 0.15 eV, with a search for lower electronic states, extrapolated to no smearing. In those the program solves a few k-points and interpolates to the rest, which isn't its default, and the search's trials take a coarser mesh. The other cells' meshes are about as dense. The other methods are such single points on r²SCAN's lowest structures, scaled to their own volume of TiN: PBEsol (480 eV, lengths × 0.9931) and RPBE (480 eV, lengths × 1.01). Neighbours are an element's atoms up to 1.25 times as far as its nearest. A segregation energy is a form's energy less that of the guest's lowest form in the perfect crystal, so a negative one means that the boundary binds it. Whether the guest would dissolve or precipitate isn't tested.", "known_errors": "In our tests on 6 cases in conducting compounds, twice the area moved the lowest segregation energy by 0.03 eV on average (3% of the mean size, and at most 0.05 eV), and the change in the work of separation by 0.02 eV on average (2% of the mean size, and at most 0.03 eV). Harder searches on other potentials found a form over 0.05 eV lower, in the bulk or at the boundary, in 1 of 20 random cases, and on the faces in 1 of 20. The wider cells were of NiAl, RuAl and TiN, the searches were in those, ZrN and TaN, and neither had a silicide or an antisite.", "lab_check": "Too few measurements could be compared to pass or fail our segregation energies in conducting compounds. Against the only one, a loosely measured free energy in NiAl, r²SCAN bound the guest too strongly, by 438% of the measured size.", "clean_boundary": {"method": "r²SCAN", "crystal": "rock salt", "sigma": 3, "disorientation_deg": 60.0, "energy_J_m2": 2.389, "excess_volume_A": 0.42, "work_of_separation_J_m2": 3.28, "roomiest_hole_radius_A": 1.92, "roomiest_hole_radius_in_the_bulk_A": 1.83, "repeat_in_coincidence_cells": 1, "found_by": "A search of 555 trials on interatomic potentials, ranked by the learned PET-MAD, varied the grains' slide, the boundary's number of atoms and its repeat, at the crystal's composition. r²SCAN relaxed the lowest candidates, and this is the lowest of those that ended soundly, or the simplest that ties with it."}, "in_the_perfect_crystal": [{"form": "in place of Ti", "r²SCAN": {"site_without_the_guest": {"neighbours": "6 N at a mean 2.12 Å", "Voronoi_volume_A3": 9.5}, "guest_to_neighbours_A": {"N": [1.95, 1.95, 1.95, 1.95, 1.95, 1.95]}, "guest_Voronoi_volume_A3": 7.4, "largest_move_of_the_host_A": 0.17, "guest_Bader_charge_e": 3.06}}], "at_the_boundary": [{"form": "in place of Ti, 1.2 Å from the plane", "such_places_per_nm2": 9.12, "r²SCAN": {"site_without_the_guest": {"neighbours": "5 N at a mean 2.10 Å and 8 Ti at a mean 2.87 Å", "Voronoi_volume_A3": 10.4}, "guest_to_neighbours_A": {"N": [1.82, 1.82, 1.83], "Ti": [2.44, 2.73, 2.86, 2.87]}, "guest_Voronoi_volume_A3": 9.6, "largest_move_of_the_host_A": 0.31, "guest_Bader_charge_e": 1.96, "segregation_energy_eV": -1.03}}, {"form": "in place of Ti, 2.8 Å from the plane (the tightest site)", "such_places_per_nm2": 9.12, "r²SCAN": {"site_without_the_guest": {"neighbours": "6 N at a mean 2.09 Å", "Voronoi_volume_A3": 9.2}, "guest_to_neighbours_A": {"N": [1.8, 1.95, 1.98, 1.98, 1.99, 1.99]}, "guest_Voronoi_volume_A3": 7.4, "largest_move_of_the_host_A": 0.2, "guest_Bader_charge_e": 3.09, "segregation_energy_eV": -0.5}}, {"form": "in place of Ti, 1.8 Å from the plane", "such_places_per_nm2": 9.12, "r²SCAN": {"site_without_the_guest": {"neighbours": "6 N at a mean 2.15 Å", "Voronoi_volume_A3": 10.0}, "guest_off_that_site_A": 0.53, "guest_to_neighbours_A": {"N": [1.78, 1.79, 1.79, 1.93]}, "guest_Voronoi_volume_A3": 8.6, "largest_move_of_the_host_A": 0.39, "guest_Bader_charge_e": 3.03, "segregation_energy_eV": -0.09}}, {"form": "in place of Ti, on the plane (the roomiest site)", "such_places_per_nm2": 4.56, "r²SCAN": {"site_without_the_guest": {"neighbours": "6 N at a mean 2.23 Å and 12 Ti at a mean 3.13 Å", "Voronoi_volume_A3": 11.7}, "guest_off_that_site_A": 0.59, "guest_to_neighbours_A": {"N": [1.89, 1.89, 1.89, 1.89]}, "guest_Voronoi_volume_A3": 10.9, "largest_move_of_the_host_A": 0.18, "guest_Bader_charge_e": 2.43, "segregation_energy_eV": 0.61}}], "lowest_form": {"segregation_energy_eV": {"r²SCAN": -1.03, "PBEsol": -0.78, "RPBE": -0.88}, "agreement": "The methods agree on the sign. In r²SCAN, PBEsol and RPBE the boundary binds the guest. They span 0.25 eV, or 24% of the largest."}, "cohesion": {"method": "The cell is parted at a weak cut, though not the weakest, by 13 Å of vacuum, with a dipole correction, and relaxed. The change in the work of separation is the guest's energy on the faces less that in its lowest form at the boundary (Rice and Wang's measure), so a positive one strengthens it and a negative one embrittles it. This is ideal brittle parting, with no plasticity, and it matters only as far as the guest gathers there. r²SCAN relaxed 4 of the potential's forms on the faces.", "lab_check": "Too few measurements could be compared to pass or fail our changes to cohesion in conducting compounds. r²SCAN had the right sign for 0 of 2 guests that mechanical tests find to strengthen NiAl's boundaries, or for 2 of 2 with the guest left where the cut finds it. No other compound was checked.", "with_the_guest_in_its_lowest_form_on_or_just_under_either_face": {"form": "0.7 Å beyond the outermost plane of a face that ends in N, with one Ti site left empty 2.6 Å away", "r²SCAN": {"site_without_the_guest": {"neighbours": "4 N at a mean 2.05 Å"}, "guest_off_that_site_A": 2.6, "guest_to_neighbours_A": {"N": [1.76, 1.79]}, "largest_move_of_the_host_A": 0.44, "guest_Bader_charge_e": 1.4, "change_in_work_function_eV": 0.04, "segregation_energy_eV": -2.25}, "change_in_work_of_separation_eV_per_guest": {"r²SCAN": -1.22, "PBEsol": -1.09, "RPBE": -1.47}, "at_this_coverage": {"r²SCAN": {"J_m2": -0.22, "percent_of_the_clean_work": -6.8}}, "agreement": "The methods agree on the sign. In r²SCAN, PBEsol and RPBE it lowers the work of this parting, which may not be the easiest. They span 0.38 eV, or 26% of the largest.", "on_another_form": "In RPBE the change is that of another of r²SCAN's forms there, which lies lower in that method."}, "with_the_guest_left_where_that_cut_finds_it": {"form": "0.8 Å beyond the outermost plane of a face that ends in N, with one Ti site left empty on the other face", "r²SCAN": {"site_without_the_guest": {"neighbours": "4 N at a mean 2.05 Å"}, "guest_to_neighbours_A": {"N": [1.81, 1.81]}, "largest_move_of_the_host_A": 0.71, "guest_Bader_charge_e": 1.17, "change_in_work_function_eV": 0.08, "segregation_energy_eV": -2.2}, "change_in_work_of_separation_eV_per_guest": {"r²SCAN": -1.17, "PBEsol": -1.08, "RPBE": -1.47}, "at_this_coverage": {"r²SCAN": {"J_m2": -0.21, "percent_of_the_clean_work": -6.5}}, "agreement": "The methods agree on the sign. In r²SCAN, PBEsol and RPBE it lowers the work of this parting, which isn't the easiest. They span 0.39 eV, or 27% of the largest."}}, "structure": {"about": "The lowest form at the boundary, relaxed in r²SCAN, in Å, from the guest outwards. The boundary is normal to z.", "cell": [[5.985, 7.33, 0.0], [-5.985, 7.33, 0.0], [0.0, 0.0, 26.757]], "atoms": "Si 0.00 0.00 0.00; N 1.44 -0.94 -0.60; N -1.44 -0.94 -0.60; N 0.00 1.34 -1.26; Ti 0.00 0.29 2.42; N 1.59 1.36 1.30; N -1.59 1.36 1.31; Ti 0.00 -2.24 -1.56; Ti 1.51 0.27 -2.42; Ti -1.51 0.27 -2.42; Ti 3.04 0.25 0.05; Ti -3.04 0.25 0.05; Ti -1.51 -2.35 1.32; Ti 1.51 -2.35 1.32; Ti 1.52 2.66 -0.40; Ti -1.52 2.66 -0.40; N 0.00 -3.36 0.10; N 0.00 -0.94 -3.25; N 1.49 -0.97 3.15; N -1.49 -0.97 3.15; N 2.98 1.52 -1.49; N -2.98 1.52 -1.49; Ti -3.00 0.27 2.54; Ti 3.00 0.27 2.54; N 0.00 3.94 0.10; Ti 3.02 -2.20 -1.51; Ti -3.03 -2.20 -1.51; N 0.00 -3.36 2.50; Ti 0.00 2.77 -3.24; N 0.00 1.54 4.06; Ti -1.50 2.70 3.07; Ti 1.50 2.70 3.07; N 1.50 -3.41 -2.35; N -1.50 -3.41 -2.35; N -2.99 -3.37 0.10; N 2.99 -3.37 0.10; N 2.99 -0.95 -3.24; N -2.99 -0.95 -3.24; Ti 0.00 -2.13 4.06; N -1.49 1.51 -4.09; N 1.49 1.51 -4.09; N 4.49 -1.01 -0.61; N -4.49 -1.01 -0.61; N 0.00 3.98 2.50; N 1.49 3.91 -2.34; N -1.49 3.91 -2.34; N 4.50 1.26 1.28; N -4.50 1.26 1.28; Ti -1.50 -2.15 -4.11; Ti 1.50 -2.15 -4.12; Ti -1.49 -4.62 -0.51; Ti 1.49 -4.62 -0.51; Ti 0.00 0.26 -4.95; Ti 4.48 0.27 -2.40; Ti -4.49 0.27 -2.40; N -2.98 -3.35 2.50; N 2.98 -3.35 2.50; Ti 3.00 2.71 -3.17; Ti -3.00 2.71 -3.18; Ti 1.48 0.30 4.95; Ti -1.48 0.30 4.95; N 2.99 1.54 4.09; N -2.99 1.54 4.09; Ti 0.00 5.15 -1.47; Ti 1.50 4.99 1.30; Ti -1.50 4.99 1.30; Ti 2.99 -2.14 4.08; Ti -3.00 -2.14 4.08; N 4.49 -0.97 3.20; N -4.49 -0.97 3.20; Ti 0.00 -4.63 -3.20; Ti -1.49 -4.60 3.13; Ti 1.49 -4.60 3.13; Ti 2.99 0.27 -4.96; Ti -2.99 0.27 -4.96; N 0.00 -0.92 5.82; N 0.00 -3.39 -4.95; N 0.00 -5.81 -1.51; N 1.50 -0.93 -5.84; N -1.50 -0.93 -5.84; N -1.49 -3.38 4.94; N 1.49 -3.38 4.94; N 4.49 1.50 -4.11; N -4.49 1.50 -4.11; N 0.00 3.94 -4.94; Ti 0.00 2.74 5.78; N 1.50 3.95 4.94; N -1.50 3.95 4.94; Ti -1.49 2.72 -5.80; Ti 1.50 2.72 -5.81; Ti 0.00 5.18 4.07; N -2.99 -0.92 5.83; N 2.99 -0.92 5.83; N 2.99 -3.39 -4.94; N -2.99 -3.39 -4.94; Ti 4.49 0.30 4.99; Ti -4.49 0.30 4.99; Ti 1.51 5.18 -4.11; Ti -1.51 5.18 -4.11; N 0.00 1.51 -6.68; Ti 0.00 -2.16 -6.67; N 1.49 1.52 6.68; N -1.49 1.52 6.68; Ti 2.99 2.73 5.78; Ti -2.99 2.73 5.78; Ti 0.00 -7.08 0.04; N 0.00 -5.79 4.09; N 0.00 6.38 -3.25; Ti 1.49 -2.14 6.70; Ti -1.50 -2.14 6.70; Ti 0.00 -4.60 5.78; N -4.49 -0.93 -5.84; N 4.49 -0.93 -5.84; N -2.99 1.51 -6.68; N 2.99 1.51 -6.68; Ti 0.00 -7.06 2.54; Ti 0.00 0.29 7.54; Ti -1.50 -4.59 -5.83; Ti 1.50 -4.59 -5.83; Ti -2.99 -2.15 -6.67; Ti 3.00 -2.15 -6.67; Ti -1.49 0.31 -7.59; Ti 1.50 0.32 -7.59; Ti 2.99 0.29 7.55; Ti -2.99 0.29 7.55; N 4.49 1.53 6.69; N -4.49 1.53 6.69; N 0.00 -3.37 7.53; N -1.50 -3.37 -7.54; N 1.50 -3.37 -7.54; Ti 0.00 5.16 -6.65; N 0.00 -0.91 -8.43; N 0.00 3.95 7.53; N 1.50 -0.91 8.42; N -1.49 -0.91 8.42; Ti 1.49 5.19 6.71; Ti -1.50 5.19 6.71; Ti 0.00 -7.06 -4.96; N -1.50 3.96 -7.53; N 1.50 3.96 -7.53; N 0.00 6.40 5.84; N 2.99 -3.37 7.53; N -2.99 -3.37 7.53; Ti 0.00 2.74 -8.39; Ti -4.49 0.31 -7.59; Ti 4.49 0.31 -7.59; N 0.00 -5.82 -6.68; Ti -1.49 2.75 8.41; Ti 1.50 2.75 8.41; N -2.99 -0.91 -8.43; N 2.99 -0.91 -8.43; Ti -2.99 2.74 -8.39; Ti 2.99 2.74 -8.39; N 0.00 1.52 9.26; Ti 0.00 -2.14 9.25; N -1.50 1.50 -9.29; N 1.50 1.50 -9.29; Ti 0.00 -4.59 -8.38; N 4.49 -0.91 8.43; N -4.49 -0.91 8.43; Ti 1.50 -2.15 -9.30; Ti -1.49 -2.15 -9.30; Ti -1.50 -4.58 8.41; Ti 1.50 -4.58 8.41; N -2.99 1.52 9.26; N 2.99 1.52 9.27; Ti -2.99 -2.15 9.25; Ti 2.99 -2.15 9.25; Ti 0.00 0.32 -10.27; Ti -1.49 0.32 10.18; Ti 1.50 0.32 10.18; Ti 0.00 -7.04 7.55; N -4.49 1.50 -9.29; N 4.49 1.50 -9.29; N 0.00 6.41 -8.42; Ti 0.00 5.18 9.25; Ti -2.99 0.32 -10.27; Ti 2.99 0.32 -10.27; N 0.00 -3.31 -10.18; Ti 1.50 5.19 -9.30; Ti -1.49 5.19 -9.30; N 1.50 -3.36 10.12; N -1.50 -3.36 10.12; N 0.00 -5.81 9.27; N 0.00 4.02 -10.18; N -1.50 3.97 10.12; N 1.50 3.97 10.12; N -1.50 -0.93 -10.88; N 1.50 -0.93 -10.88; N 0.00 -0.90 11.02; N -2.99 -3.31 -10.18; N 2.99 -3.31 -10.18; Ti -4.49 0.32 10.18; Ti 4.49 0.32 10.18; Ti 1.50 2.77 -10.83; Ti -1.50 2.77 -10.83; Ti 0.00 2.74 10.97; N -2.99 -0.90 11.02; N 2.99 -0.90 11.02; Ti -2.99 2.74 10.97; Ti 2.99 2.74 10.97; N 4.49 -0.93 -10.88; N -4.49 -0.93 -10.88; Ti -1.50 -4.56 -10.83; Ti 1.50 -4.56 -10.83; Ti 0.00 -4.59 10.97; N -1.50 1.50 11.87; N 1.50 1.50 11.87; Ti -1.49 -2.14 11.89; Ti 1.50 -2.14 11.89; N 0.00 1.76 -12.08; Ti 0.00 -1.95 -12.08; Ti 0.00 -7.01 -10.27; N -2.99 1.76 -12.08; N 2.99 1.77 -12.08; Ti -2.99 -1.95 -12.08; Ti 2.99 -1.95 -12.08; N 0.00 6.43 11.02; N -4.49 1.50 11.87; N 4.49 1.50 11.87; Ti 0.00 0.32 12.85; Ti -1.49 5.19 11.89; Ti 1.50 5.19 11.89; N 0.00 -3.31 12.77; Ti -2.99 0.32 12.85; Ti 2.99 0.32 12.85; Ti 0.00 5.38 -12.08; N 0.00 -5.57 -12.08; N 0.00 4.02 12.77; N -1.50 -0.93 -13.29; N 1.50 -0.93 -13.29; N -2.99 -3.31 12.77; N 2.99 -3.31 12.77; Ti 1.50 2.77 -13.34; Ti -1.50 2.77 -13.34; N 4.49 -0.93 -13.29; N -4.49 -0.93 -13.29; Ti -1.50 -4.56 -13.34; Ti 1.50 -4.56 -13.34; Ti 0.00 -7.01 12.85"}, "run_times": ["relaxations with the learned potential PET-MAD, which propose the guest's sites, 3 runs (128 to 240 atoms): 80 to 426 s each on 16 vCPUs (AMD EPYC, Intel Xeon).", "r²SCAN relaxation, 2 runs (128 atoms): 115 to 170 s each on 8 vCPUs (AMD EPYC).", "r²SCAN single point, with a search for lower electronic states, in the DFT code (128 atoms): 31 s on one H200.", "r²SCAN single point, with a search for lower electronic states, in the DFT code, 2 runs (128 to 240 atoms): 586 to 1,138 s each on 16 vCPUs (AMD EPYC, AMD EPYC 9755).", "PBEsol stresses of the perfect crystal, for its lattice, in the DFT code (2 atoms): 5 s on 16 vCPUs (AMD EPYC).", "PBEsol single point, with a search for lower electronic states, in the DFT code (128 atoms): 641 s on 16 vCPUs (Intel Xeon).", "PBEsol single point, with a search for lower electronic states, in the DFT code (128 atoms): 26 s on one H200.", "RPBE stresses of the perfect crystal, for its lattice, in the DFT code (2 atoms): 5 s on 16 vCPUs (AMD EPYC).", "RPBE single point, with a search for lower electronic states, in the DFT code (128 atoms): 256 s on 16 vCPUs (AMD EPYC 9755).", "RPBE single point, with a search for lower electronic states, in the DFT code (128 atoms): 25 s on one H200.", "r²SCAN relaxation, 6 runs (240 atoms): 276 to 745 s each on 16 vCPUs (AMD EPYC, Intel Xeon, Intel Xeon 6975P-C).", "r²SCAN single point, with a search for lower electronic states, in the DFT code, in which at least one calculation stopped for want of memory: 97 s on 16 vCPUs (AMD EPYC).", "r²SCAN single point, with a search for lower electronic states, in the DFT code, 7 runs (240 atoms): 56 to 160 s each on one H100.", "PBEsol single point, with a search for lower electronic states, in the DFT code, 5 runs (240 atoms): 38 to 62 s each on one H100.", "RPBE single point, with a search for lower electronic states, in the DFT code, 5 runs (240 atoms): 34 to 58 s each on one H100.", "r²SCAN relaxation, 10 runs (240 atoms): 21 to 36 s each on one H100."]}